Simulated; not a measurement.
{"material": "amorphous SiO₂/largely crystalline HfO₂ with an oxide layer of 50% Ba and 50% Ta", "family": "dipole layers between amorphous silica and largely crystalline hafnia", "design": {"dopant": "Ta", "codopant": "Ba", "share": 50}, "added_cations_1e14_per_cm2": {"Ba": 3.63, "Ta": 3.63}, "method": "Learned potentials made this structure. NEP89 quenched the two films, and PET-MAD relaxed them, and then, with every mass set to 25 u, melted the middle of the stack at 5000 K, held it at 3200 K for 4.5 ps, cooled it to 1400 K in 9 ps and then to 100 K, and relaxed it. r²SCAN in our DFT code at 500 eV (PAW, Γ point, dipole correction) then relaxed it for up to 12 steps, towards 0.12 eV/Å. Atoms tagged 0 stayed where the potentials put them, and those tagged 2 moved as one body. The undoped stacks' and crystalline oxides' values were calculated beforehand in our DFT code, with the same PAW files. A threshold shift is the vacuum step of a blank, which is the same stack with a layer of HfO₂, less this stack's.", "check_against_measurements": {"summary": "This method missed its check against measured shifts twice. At first, against the stack with no layer, only three of La, Al, Y, Mg and Sc had the right sign, where four were asked. The blank was brought in after that, and Ti, Ta, Sr and three lanthanides were tried, the last with Y standing in for them in the melt. Differences between layers were then 0.32 V off (root mean square), where 0.25 was allowed and predicting no change gives 0.44. Against the blank, ten of the 11 shifts were too negative, and two of the three measured as positive weren't reproduced. The most negative shift was about twice the largest reported for it, and for the four new elements with negative measured shifts, differences were no better than predicting none. So the check supports a large change's direction, and not its size. Most measured doses are unknown, and two values are inferred from abstracts. The other elements, and the gap, thickness and energy, are unchecked.", "properties": {"threshold shift": {"bar": "missed, with differences between layers 0.32 V off, where 0.25 was allowed and predicting no change gives 0.44, and two of three measured positive shifts not reproduced", "least_change_taken_as_resolved": "0.75 V"}}}, "limits": "There is no silicon channel, gate metal or fixed charge, and the layer was put at the interface by hand. The potentials have no explicit long-range electrostatics. PET-MAD's energies favour large dipoles more than r²SCAN's do, so it probably exaggerates differences between layers. The slab's free faces can set its gap. The melt's height is fixed by an assumed volume for each oxide, which the added thickness mostly repeats.", "zero_of_the_shifts": "The blank only adds HfO₂ to HfO₂, which should shift nothing, yet its vacuum step lies 0.26 ± 0.05 V from that of the stack with no layer, for an unknown cause. So the zero of these shifts is unsure by about that much, and those from the blank were mostly more negative than the measured ones.", "cells": 128, "threshold_shift_V": {"mean": -0.731, "standard_error": 0.082}, "added_thickness_angstrom": {"mean": 3.189, "standard_error": 0.023}, "slab_gap_r2SCAN_plus_HSE06_opening_eV": {"mean": 4.705, "standard_error": 0.066}, "energy_per_cation_from_crystalline_oxide_eV": {"mean": -0.919, "standard_error": 0.032}, "single_cells_shifts_V": [-0.74, -0.4, -2.55, 0.87, -2.19, 0.59, -1.0, -2.9, -0.39, -0.75, 0.57, -0.93, 0.13, -0.77, 0.71, -1.16, -0.84, 0.04, -0.49, -0.71, -0.81, 0.79, 0.38, -1.12, -1.22, -1.4, -0.73, -1.14, -1.38, -0.19, -0.34, -0.31, -1.38, -0.45, -1.39, -1.9, -0.57, -0.46, -0.18, -2.54, -0.23, 0.04, 0.1, -1.31, -2.36, 0.43, -0.77, -0.21, -0.35, -0.33, -0.53, -0.7, -1.34, -0.01, -0.44, 0.12, -0.9, 0.21, 0.57, -1.21, -0.16, -1.88, -1.81, 0.84, -1.42, -0.59, 0.39, -1.57, -1.49, -0.37, -1.35, -1.01, -0.48, -1.11, -0.7, -3.09, -1.73, -1.55, -2.66, -0.29, -1.3, -0.34, -1.03, 1.66, 0.93, -1.35, 0.41, -1.25, -1.07, -1.19, -1.25, -1.31, -1.16, -1.48, -1.64, 0.77, -1.41, -1.33, -1.72, -1.63, -1.65, -2.39, 1.02, -1.34, 0.97, -0.45, -1.88, -0.86, -1.4, 0.28, -0.41, -1.71, -1.03, 0.45, -0.29, -1.48, -0.51, -0.48, 1.27, -0.9, -1.13, -0.06, 0.94, -1.28, 0.71, -0.74, -1.74, -0.18], "report": "Means over 128 cells, each ± its standard error. Of its oxygens, 45% also bind Si and 45% Hf. Its depths have a standard deviation of 1.9 Å.\nTa: effective coordination number 4.8, with Ta–O bonds of 1.93 Å. Of its oxygens, 21% also bind Si and 58% Hf. Its depths have a standard deviation of 1.6 Å.\nAgainst the stack with no layer, Si–O–Si bridges change by +0.0 ± 0.2 a cell, and oxygens on just one Si by +0.2 ± 0.3. Against the blank, whose HfO₂ itself opens about two bridges, they change by +2.1 ± 0.2 and −3.9 ± 0.3.\nThickness added to the stack with no layer: +3.19 ± 0.02 Å. The melt was held 3.17 Å taller, by an assumed 43.7 Å³ for each added cation with its oxygen, so this thickness mostly repeats an input.\nGap of the whole slab: 4.70 ± 0.07 eV, against 5.09 in the blank. It is r²SCAN's mean of 3.65 eV, plus the 1.06 eV that HSE06 adds in 4 of the cells.\nIn r²SCAN the highest filled state lies 94% on O, with 24% in the two unmelted outer layers. In r²SCAN the lowest empty state lies 43% on O, 34% on Ta, 15% on Hf, 6% on Si, with 24% in the two unmelted outer layers. A state's shares are as our DFT code divides it among the atoms, and another division would give other shares.\nEnergy to take in a cation from BaO (space group 225, relaxed in r²SCAN in VASP) and Ta₂O₅ (space group 15, relaxed in r²SCAN in VASP): −0.92 ± 0.03 eV. It includes what the fast quench leaves in the glass.\nr²SCAN's root mean square force on the melted atoms was 0.25 eV/Å before it relaxed them. The largest force left in a cell has a median of 0.11 eV/Å, and is at most 1.76.", "run_times": ["melt and quench of 2 cells with the learned potential PET-MAD, 64 runs (166 atoms): 1,967 to 9,373 s each on 4 vCPUs (AMD EPYC, Intel Xeon).", "r²SCAN relaxation in our DFT code, 128 runs (166 atoms): 128 to 1,095 s each on 16 vCPUs (AMD EPYC, Intel Xeon).", "HSE06 single point in our DFT code, 4 runs (166 atoms): 546 to 1,048 s each on 16 vCPUs (AMD EPYC, Intel Xeon)."]}